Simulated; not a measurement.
{"formula": "PaNBr", "space_group": "R-3m", "property": "band gap", "method": {"name": "HSE06, without phonons or spin–orbit coupling, but for the values that name the coupling", "program": "dft", "known_error": "In our three tests on gaps that end in an empty f level, HSE06 without spin–orbit coupling lay 0 to 1.1 eV above the measured optical gap."}, "notes": ["HSE06's band edges were sought on its k-mesh, at points where the ground state's bands lie at or near their edges, and where its own levels pointed to a narrower gap. So a place that symmetry doesn't fix is usually taken from those bands, and is only rough.", "The change that spin–orbit coupling makes to the gap is from HSE06 made self-consistent with it.", "Coordinates of k are in the reciprocal axes of the conventional cell.", "The remaining notes are on the crystal's structure and ground state.", "Few compounds of Pa have been made, so a missing competing phase is likelier than usual."], "values": {"band_gap_eV": 0.79, "gap_type": "indirect", "valence_top_at": "near k = (0.23, 0.15, 0.67)", "conduction_bottom_at": "zone-boundary point k = (0, 0, 1.5)", "least_direct_gap_eV": 0.88, "least_direct_gap_at": "near k = (0.35, 0, 0.89)", "band_gap_with_spin_orbit_eV": 0.77, "least_direct_gap_with_spin_orbit_eV": 0.81}, "structure": {"cell": {"a": 3.902, "c": 29.926}, "sites": [["Pa", "6c", 0, 0, 0.2121], ["N", "6c", 0, 0, 0.1383], ["Br", "6c", 0, 0, 0.3857]], "relaxed_in": "r²SCAN+rVV10", "starting_structure": "a calculated one from the Alexandria database"}, "ground_state": {"method": "r²SCAN+rVV10", "program": "dft", "energy_above_hull_meV_per_atom": 0, "band_gap_eV": 0.46, "band_gap_with_spin_orbit_eV": 0.37, "magnetic_order": "none"}, "notes_on_the_results": {"notes": ["The coupling changes the ground state's gap by at most a third, and on average narrows its direct gaps by under a third of the least one, so the bands are taken not to be inverted by it."]}, "run_times": {"this_property": ["HSE06 single point with band energies (6 atoms, 121 k-points, bands at 5 k-points): 73 s on 16 vCPUs (Intel Xeon).", "HSE06 single point (6 atoms, 121 k-points): 48 s on 16 vCPUs (Intel Xeon).", "HSE06+SOC single point with band energies (6 atoms, 121 k-points, bands at 5 k-points): 4.7 min on 16 vCPUs (AMD EPYC).", "Together these used 1.8 vCPU-hours."]}}